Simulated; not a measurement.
{"subject": "A step of wet etching: the Ti–N bond of Ti(OH)₃–NHTi(OH)₃, attacked in water by HBr, with 3 further water molecules", "context": "The cluster is a free molecule that stands for one site of the oxidised surface of a nitride of Ti, with no lattice to hold it. A metal starts with at most four neighbours here, fewer than it has in many solids, and so may react far more easily than its film. Its levels include its uptake of water, which is taken to be fast, so they aren't like for like with a nonmetal's. It can take up only the case's own few waters, which it shares with any second metal, so it may still have too few. The etchant is met in hydrobromic acid. Clusters and etchants are crossed systematically, so this needn't be a workable etch, and one step's rate isn't a film's etch rate.", "cluster_smiles": "[OH][Ti]([OH])([OH])[NH:2][Ti:1]([OH])([OH])[OH]", "etchant_smiles": "[BrH:3]", "numbered_atoms": "1 is the centre, 2 leaves it, and 3 or an atom like it attacks. Protons on N, O, S and halogens are free to move, so the names are of the starting forms.", "total_charge": 0, "method": {"search": "A learned potential (OrbMol-v2), with a correction for the solvent that we fitted to DFT, searched at random for the complexes, intermediates and saddles, with protons passing directly or by way of the other molecules. It kept only paths on which the named etchant breaks the named bond, though a water may bind the centre too, and which leave the cluster's other bonds whole. So an attack by another of the molecules, on another bond or on a capping group may be faster. It also left out structures with a further bridge to a metal, which can be much lower. Most of that search ran on a quicker network that we taught to copy the potential, which then refined the lowest. A second search tried more of the waters on each metal, and other ways of sharing them and their protons, at the minima and saddles of the likelier paths, and a third did so again at those that then seemed to decide the barrier. DFT converged those that seemed clearly lower, and ωB97M-V chose among them. B3LYP-D4 binds each of a metal's ligands about 10 kJ/mol more weakly than ωB97M-V. That, and its liking for H₃O⁺, were then allowed for in choosing those forms, the paths and the side wells. All structures are closed shells, so no path by way of radicals, or of the solid's own electrons and holes, was searched.", "structures_and_vibrations": "B3LYP-D4 in PySCF, in a C-PCM continuum of water with SMD's radii (but at least 2 Å for metals), then converged the lowest candidates, followed each saddle downhill to both its ends by relaxations in short steps, and gave the vibrations, by differences of its forces. Its basis is def2-SVP on H to F, and def2-TZVP on heavier atoms without the main groups' f functions, with diffuse functions on N, chalcogens and halogens. Every structure, vibration and energy here is from DFT or beyond. ", "energies": "Final energies are single points by PySCF, in the def2-TZVPD basis with density fitting, in SMD's continuum of water at 25 °C, with SMD18's radii for Br and I and at least 2 Å for each metal. Elements past Kr have def2's scalar-relativistic core potentials, and there is no other relativity, no spin–orbit coupling and no counterpoise correction. The second continuum is C-PCM, with 1.2 times the van der Waals radii (1.32 Å for H, and at least 2.4 Å for metals) and no surface tensions. The values in a vacuum are on the same structures. There most ions with two or more negative charges don't bind their last electrons, which only the basis holds in. CCSD(T) is a composite estimate of its basis limit in a vacuum, with ωB97M-V's solvation energy added: Hartree–Fock in quadruple zeta, MP2's correlation extrapolated from triple and quadruple zeta (both by PySCF), and Psi4's DLPNO-CCSD(T) less its local MP2 in triple zeta, with its normal cut-offs, but for a tight one on pairs and looser ones on triples. The bases are jun-cc-pV(n+d)Z for H, B to F and Al to Cl, cc-pwCVnZ for the d block, and aug-cc-pwCVnZ less its highest diffuse shell for the heavier p block, with core potentials from Cu on. The d block's outer cores and the heavier p block's d shells are correlated, and other cores are frozen. On 14 small reactions of ours, the local approximation was 0.014 eV (0.6% of their mean size) from canonical CCSD(T) on average, and at most 0.04 eV (3%), and bound every complex a little too weakly.", "charges_and_bond_orders": "Charges, Wiberg's bond orders (both in intrinsic atomic orbitals) and frontier levels are ωB97M-V's in SMD. Atoms are numbered by their lines in that point's own structure, and angles are in degrees.", "free_energies": "A free energy adds to each method's energy the zero-point and thermal terms of a rigid rotor and harmonic oscillator, with Grimme's free-rotor entropy for soft modes, at 1 mol/L. Each state is the lowest arrangement that was found for it, with no symmetry number or entropy of conformers, so values are for one bond. Changes of conformer and of hydrogen bonds, the moves of protons away from an intermediate's centre or within the reactants' and products' complexes, and a metal's uptake of water are all taken to be fast.", "barriers_and_rates": "The barrier is the largest rise in free energy along the path, from the separate reactants, their complex, or any intermediate that is reached before that rise's top. B3LYP-D4, with estimated thermal terms, judges which minima off the path are so reached. But where such a minimum seemed deep enough to raise the barrier, and its way in lay within about 30 kJ/mol of that top, ωB97M-V at 25 °C settles it for all methods. Every method's barrier is along the path that is lowest by ωB97M-V, which needn't be its own lowest. Rates are Eyring's, with no tunnelling or recrossing. The continuum is that of pure water at 25 °C at every temperature, which is a rough stand-in for a hot or concentrated bath, and its own entropy is counted in the energy. Bringing molecules together costs a gas's entropy here, so a barrier from the separate reactants probably grows too fast with temperature, by roughly 15 kJ/mol in 100 K, and these rates give no reliable activation energy."}, "known_errors": "These calculations missed their check against measurements, in every method. On 31 measured rates of molecules in water, ωB97M-V's barriers are 13 kJ/mol (17%) off on average, which is over a hundredfold in rate. It orders 49 of 53 clearly different pairs of molecules' rates rightly, but its differences are about as far off as the measured ones are large. Against 19 etch rates of Si, Ge and their compounds, each taken as one site's barrier, it's 27 kJ/mol (30%) off, and orders only 16 of 21 clear pairs rightly, so it doesn't predict selectivities. Its 22 activation energies are 30 kJ/mol (51%) too low on average. No molecule tested an oxidation, fluoride's attack on Si, or any bond of Si or Ge but Si–O, and nothing tested HfO₂, ZrO₂, a low-k film or any III–V compound but AlN. For metals, ωB97M-V's barriers are 15 kJ/mol (29%) too low on average for eight exchanges on dissolved Al and Ga. Against nine etch rates of metals' oxides they are 44 (54%) too low, and order only 8 of 14 clear pairs rightly. In our own tests, three new searches in place of the one, with an earlier and less thorough way of following them up, moved 102 barriers by 4 kJ/mol (6%) on average, 13 of them by over 10, and by at most 26. Converging and vibrating the structures again in a triple-zeta basis on every atom moved 21 smaller cases' barriers by 1.2 kJ/mol (1.4%) on average, and by at most 4. The forces leave out the grid's response. Adding it, on a finer grid, moved 34 structures' free energies by 0.3 kJ/mol on average (0.4% of a typical barrier), and by at most 3.", "separate_reactants": {"about": "The zero of every level is the cluster alone at 1 mol/L, and the etchant together with its waters at 1 mol/L, each in the continuum. That leaves out the coming together of Br⁻ and H₃O⁺ from a dilute bath, whose free energy is +25 kJ/mol by ωB97M-V at 1 mol/L, from three waters round each. The cluster's form has NH₂(Ti)(Ti) and O(Ti) in place of the named form's NH(Ti)(Ti) and OH(Ti), since none was found that is clearly lower by ωB97M-V. Its metal has taken up no more water there, so the other levels include any that it then binds.", "cluster": {"centre": "Ti6", "centre's_charge": 1.41, "centre's_neighbours": [{"atoms": "Ti6–N5", "group": "NH₂(Ti), which leaves", "length_ang": 2.113, "bond_order": 0.47, "charge": -0.95, "hydrogen_bonds_accepted": 0}, {"atoms": "Ti6–O7", "group": "OH", "length_ang": 1.856, "bond_order": 0.87, "charge": -0.85, "hydrogen_bonds_accepted": 0, "angle_from_the_leaving_atom": 108}, {"atoms": "Ti6–O8", "group": "O", "length_ang": 1.656, "bond_order": 1.83, "charge": -0.77, "hydrogen_bonds_accepted": 0, "angle_from_the_leaving_atom": 107}, {"atoms": "Ti6–O9", "group": "OH", "length_ang": 1.886, "bond_order": 0.77, "charge": -0.84, "hydrogen_bonds_accepted": 1, "angle_from_the_leaving_atom": 105}], "highest_filled_eV": -11.114, "lowest_empty_eV": 0.473}, "etchant_with_its_waters": {"molecules": "Br⁻ + H₃O⁺ + 2 H₂O", "highest_filled_eV": -9.061}}, "mechanism": "binding first: the metal takes a new group, beside its waters or in place of one, and the bond breaks afterwards", "lowest_path_found": [{"point": "the reactants' complex", "molecules": "Ti₂H₁₄NO₉⁺ + Br⁻", "free_energy_at_25_C_kJ_per_mol": {"ωB97M-V": -63.7, "PBE0-D3(BJ)": -44.7, "r²SCAN-D4": -54.5, "LC-ωPBE-D3(BJ)": -56.6, "ωB97M-V in C-PCM": -78.7}, "energy_without_thermal_terms_by_ωB97M-V_kJ_per_mol": -139.2, "centre": "Ti6", "centre's_charge": 1.51, "centre's_neighbours": [{"atoms": "Ti6–N5", "group": "NH₂(Ti), which leaves", "length_ang": 2.071, "bond_order": 0.59, "charge": -0.93, "hydrogen_bonds_accepted": 0}, {"atoms": "Ti6–O7", "group": "OH", "length_ang": 1.795, "bond_order": 1.11, "charge": -0.74, "hydrogen_bonds_accepted": 0, "angle_from_the_leaving_atom": 92}, {"atoms": "Ti6–O8", "group": "OH", "length_ang": 1.874, "bond_order": 0.82, "charge": -0.82, "hydrogen_bonds_accepted": 1, "angle_from_the_leaving_atom": 121}, {"atoms": "Ti6–O9", "group": "OH", "length_ang": 1.822, "bond_order": 0.99, "charge": -0.78, "hydrogen_bonds_accepted": 0, "angle_from_the_leaving_atom": 117}, {"atoms": "Ti6–O12", "group": "OH₂", "length_ang": 2.184, "bond_order": 0.29, "charge": -0.74, "hydrogen_bonds_accepted": 0, "angle_from_the_leaving_atom": 77}]}, {"point": "saddle 1", "what": "Between the two ends of its descents, Ti6–Br10 forms.", "unstable_mode_per_cm": "37i", "that_mode_mostly_changes": ["Ti6–Br10"], "free_energy_at_25_C_kJ_per_mol": {"ωB97M-V": -47.2, "PBE0-D3(BJ)": -33.6, "r²SCAN-D4": -42.3, "LC-ωPBE-D3(BJ)": -36.2, "ωB97M-V in C-PCM": -64.3}, "energy_without_thermal_terms_by_ωB97M-V_kJ_per_mol": -112.0, "centre": "Ti6", "centre's_charge": 1.52, "centre's_neighbours": [{"atoms": "Ti6–N5", "group": "NH₂(Ti), which leaves", "length_ang": 1.998, "bond_order": 0.69, "charge": -0.94, "hydrogen_bonds_accepted": 0}, {"atoms": "Ti6–O7", "group": "OH", "length_ang": 1.812, "bond_order": 1.01, "charge": -0.72, "hydrogen_bonds_accepted": 1, "angle_from_the_leaving_atom": 104}, {"atoms": "Ti6–O8", "group": "OH", "length_ang": 1.829, "bond_order": 0.94, "charge": -0.77, "hydrogen_bonds_accepted": 1, "angle_from_the_leaving_atom": 108}, {"atoms": "Ti6–O9", "group": "OH", "length_ang": 1.8, "bond_order": 1.06, "charge": -0.74, "hydrogen_bonds_accepted": 0, "angle_from_the_leaving_atom": 111}, {"atoms": "Ti6–Br10", "group": "Br", "length_ang": 3.432, "bond_order": 0.1, "charge": -0.78, "hydrogen_bonds_accepted": 1, "angle_from_the_leaving_atom": 79}]}, {"point": "intermediate 1", "what": "an intermediate with the bond whole, and a new group other than water on the metal", "molecules": "Ti₂H₁₂NO₈Br + H₂O", "free_energy_at_25_C_kJ_per_mol": {"ωB97M-V": -55.7, "PBE0-D3(BJ)": -34.1, "r²SCAN-D4": -48.1, "LC-ωPBE-D3(BJ)": -48.6, "ωB97M-V in C-PCM": -78.7}, "energy_without_thermal_terms_by_ωB97M-V_kJ_per_mol": -128.9, "centre": "Ti6", "centre's_charge": 1.27, "centre's_neighbours": [{"atoms": "Ti6–N5", "group": "NH₂(Ti), which leaves", "length_ang": 2.143, "bond_order": 0.46, "charge": -0.91, "hydrogen_bonds_accepted": 0}, {"atoms": "Ti6–O7", "group": "OH", "length_ang": 1.89, "bond_order": 0.8, "charge": -0.8, "hydrogen_bonds_accepted": 1, "angle_from_the_leaving_atom": 93}, {"atoms": "Ti6–O8", "group": "O", "length_ang": 1.645, "bond_order": 1.93, "charge": -0.69, "hydrogen_bonds_accepted": 0, "angle_from_the_leaving_atom": 103}, {"atoms": "Ti6–O9", "group": "OH₂", "length_ang": 2.218, "bond_order": 0.28, "charge": -0.74, "hydrogen_bonds_accepted": 0, "angle_from_the_leaving_atom": 79}, {"atoms": "Ti6–Br10", "group": "Br", "length_ang": 2.617, "bond_order": 0.55, "charge": -0.62, "hydrogen_bonds_accepted": 0, "angle_from_the_leaving_atom": 149}]}, {"point": "held point 1", "what": "No lower saddle was found for this part, in which Ti6–N5 breaks. In its place this is the structure relaxed with N5–Ti6 held apart, from which DFT falls to the bonded side when it's let go.", "force_left_on_that_bond_eV_per_ang": 0.09, "free_energy_at_25_C_kJ_per_mol": {"ωB97M-V": -31.1, "PBE0-D3(BJ)": -18.1, "r²SCAN-D4": -25.9, "LC-ωPBE-D3(BJ)": -26.0, "ωB97M-V in C-PCM": -48.3}, "energy_without_thermal_terms_by_ωB97M-V_kJ_per_mol": -96.7, "centre": "Ti6", "centre's_charge": 1.31, "centre's_neighbours": [{"atoms": "Ti6–N5", "group": "NH₂(Ti), which leaves", "length_ang": 3.687, "bond_order": 0, "charge": -0.9, "hydrogen_bonds_accepted": 0}, {"atoms": "Ti6–O7", "group": "OH", "length_ang": 1.881, "bond_order": 0.8, "charge": -0.8, "hydrogen_bonds_accepted": 1, "angle_from_the_leaving_atom": 75}, {"atoms": "Ti6–O8", "group": "OH₂", "length_ang": 2.121, "bond_order": 0.34, "charge": -0.73, "hydrogen_bonds_accepted": 0, "angle_from_the_leaving_atom": 68}, {"atoms": "Ti6–O9", "group": "O", "length_ang": 1.638, "bond_order": 1.96, "charge": -0.66, "hydrogen_bonds_accepted": 0, "angle_from_the_leaving_atom": 174}, {"atoms": "Ti6–Br10", "group": "Br", "length_ang": 2.583, "bond_order": 0.59, "charge": -0.59, "hydrogen_bonds_accepted": 0, "angle_from_the_leaving_atom": 72}, {"atoms": "Ti6–O13", "group": "OH₂", "length_ang": 2.095, "bond_order": 0.36, "charge": -0.72, "hydrogen_bonds_accepted": 0, "angle_from_the_leaving_atom": 85}]}, {"point": "the products' complex", "molecules": "TiH₁₀NO₅⁺ + TiH₄O₄Br⁻", "free_energy_at_25_C_kJ_per_mol": {"ωB97M-V": -112.0, "PBE0-D3(BJ)": -90.9, "r²SCAN-D4": -103.5, "LC-ωPBE-D3(BJ)": -105.4, "ωB97M-V in C-PCM": -132.2}, "energy_without_thermal_terms_by_ωB97M-V_kJ_per_mol": -175.3, "centre": "Ti6", "centre's_charge": 1.47, "centre's_neighbours": [{"atoms": "Ti6–N5", "group": "NH₃(Ti), which leaves", "length_ang": 6.065, "bond_order": 0, "charge": -0.78, "hydrogen_bonds_accepted": 0}, {"atoms": "Ti6–O7", "group": "OH", "length_ang": 1.869, "bond_order": 0.81, "charge": -0.8, "hydrogen_bonds_accepted": 1}, {"atoms": "Ti6–O8", "group": "OH", "length_ang": 1.871, "bond_order": 0.8, "charge": -0.8, "hydrogen_bonds_accepted": 1}, {"atoms": "Ti6–O9", "group": "OH", "length_ang": 1.832, "bond_order": 0.97, "charge": -0.79, "hydrogen_bonds_accepted": 0}, {"atoms": "Ti6–Br10", "group": "Br", "length_ang": 2.805, "bond_order": 0.38, "charge": -0.71, "hydrogen_bonds_accepted": 0}, {"atoms": "Ti6–O11", "group": "OH", "length_ang": 1.842, "bond_order": 0.91, "charge": -0.75, "hydrogen_bonds_accepted": 1}]}], "barrier": {"at_25_C_kJ_per_mol": {"ωB97M-V": 32.5, "PBE0-D3(BJ)": 26.7, "r²SCAN-D4": 28.6, "LC-ωPBE-D3(BJ)": 30.6, "ωB97M-V in C-PCM": 30.4}, "range_over_the_methods_kJ_per_mol": 5.8, "that_range_as_percent_of_ωB97M-V's_barrier": 18, "by_ωB97M-V_it_runs": "from the reactants' complex to held point 1", "its_parts_by_ωB97M-V_kJ_per_mol": {"energy_in_a_vacuum": 46.7, "the_continuum": -4.1, "zero_point_energy": -8.8, "thermal_enthalpy": 0.8, "minus_T_times_entropy": -2.0}, "the_same_rise_by_the_structures'_B3LYP-D4_kJ_per_mol": 23.5}, "rates": [{"celsius": 25, "barrier_by_ωB97M-V_kJ_per_mol": 32.5, "log10_of_the_rate_per_second_with_1_mol_per_L_of_etchant_with_its_parts_together": {"ωB97M-V": 7.1, "PBE0-D3(BJ)": 8.1, "r²SCAN-D4": 7.8, "LC-ωPBE-D3(BJ)": 7.4, "ωB97M-V in C-PCM": 7.5}}, {"celsius": 80, "barrier_by_ωB97M-V_kJ_per_mol": 32.3, "log10_of_the_rate_per_second_with_1_mol_per_L_of_etchant_with_its_parts_together": {"ωB97M-V": 8.1, "PBE0-D3(BJ)": 9.0, "r²SCAN-D4": 8.7, "LC-ωPBE-D3(BJ)": 8.4, "ωB97M-V in C-PCM": 8.3}}], "net_reaction": {"about": "That bond's reaction with the neutral reagent, between separate molecules in the continuum with no explicit water, each at 1 mol/L but for water, which is pure. The form of [OH][Ti]([OH])([OH])[NH][Ti]([OH])([OH])[OH] that is used has NH₂(Ti)(Ti) and O(Ti) in place of the named form's NH(Ti)(Ti) and OH(Ti), since none was found that is clearly lower by ωB97M-V. The form of [NH2][Ti]([OH])([OH])[OH] that is used has NH₃(Ti) and O(Ti) in place of the named form's NH₂(Ti) and OH(Ti), since none was found that is clearly lower by ωB97M-V. Against eight measured equilibria, ωB97M-V's net reactions are 28 kJ/mol (109%) too favourable for the four in which HF replaces a borate's OH, and 6 (47%) off on average for the rest.", "smiles": "Br + [OH][Ti]([OH])([OH])[NH][Ti]([OH])([OH])[OH] >> [NH2][Ti]([OH])([OH])[OH] + [OH][Ti]([OH])([OH])[Br]", "free_energy_at_25_C_kJ_per_mol": {"ωB97M-V": -111.7, "PBE0-D3(BJ)": -113.4, "r²SCAN-D4": -115.6, "LC-ωPBE-D3(BJ)": -108.4, "CCSD(T)": -113.5, "ωB97M-V in C-PCM": -112.9}, "energy_without_thermal_terms_by_ωB97M-V_kJ_per_mol": -105.8}, "starts_in_the_search": 11740, "doubts": ["Some of these results are doubtful; see the notes after them."], "series": ["M(OH)₃–NHM(OH)₃, in which what changes is the element M", "Ti(OH)₂–NHTi(OH)₃, with OH or OOH on the centre, in which what changes is the number of OOH groups on the centre", "Ti(OH)₃–NHTi(OH)₃ with each etchant"], "structures_ang": {"the separate cluster": ["O -1.784 1.946 2.010", "Ti -0.697 1.406 0.672", "O -1.638 1.159 -0.832", "O 0.791 2.394 0.496", "N 0.000 -0.473 1.007", "Ti 0.756 -1.476 -0.692", "O 0.204 -3.247 -0.620", "O 2.405 -1.331 -0.642", "O 0.018 -0.562 -2.168", "H -1.512 2.512 2.752", "H -1.165 0.615 -1.519", "H 1.281 2.616 -0.314", "H 0.718 -0.446 1.741", "H 0.811 -3.989 -0.480", "H -0.771 -1.042 1.382", "H 0.583 -0.082 -2.792"], "the reactants' complex": ["O 0.113 0.424 -3.221", "Ti 0.362 0.646 -1.614", "O 0.694 1.564 0.739", "O 2.076 -0.107 -1.272", "N -0.585 -1.099 -0.779", "Ti -0.312 -1.693 1.185", "O -1.870 -0.963 1.701", "O 0.790 -0.723 2.350", "O -0.541 -3.464 1.548", "Br -2.441 2.248 1.784", "O -1.528 1.634 -1.248", "O 1.606 -2.178 0.261", "O 1.137 2.662 -1.776", "H -1.241 -3.793 2.136", "H -0.146 1.907 1.111", "H 2.609 -0.379 -2.036", "H -0.276 -1.869 -1.384", "H -2.124 -0.010 1.776", "H 0.925 0.824 1.344", "H -2.287 1.331 -1.773", "H 0.375 -0.375 3.156", "H -1.867 1.813 -0.333", "H 0.683 3.272 -2.381", "H 1.929 -1.416 -0.312", "H 2.312 -2.364 0.901", "H 1.198 3.115 -0.917", "H -1.591 -1.006 -0.945"], "saddle 1": ["O -2.389 0.109 0.276", "Ti -1.015 0.711 -1.352", "O 0.462 1.019 -2.343", "O -2.024 -0.335 -2.475", "N 0.003 -1.112 -0.526", "Ti 1.582 -1.142 0.698", "O 0.845 -1.240 2.351", "O 2.419 0.480 0.588", "O 2.586 -2.608 0.401", "Br 3.108 -0.875 -2.365", "O -0.019 1.801 0.327", "O -1.987 2.280 -1.531", "O -1.118 0.673 2.563", "H -2.066 0.269 1.201", "H 1.273 0.459 -2.419", "H -1.640 -0.819 -3.222", "H 0.254 -1.624 -1.379", "H 0.755 -2.065 2.858", "H 0.935 1.578 0.395", "H 3.152 -2.604 -0.396", "H -0.753 -1.652 -0.091", "H -3.241 0.568 0.208", "H -0.386 1.612 1.221", "H 2.998 0.595 -0.192", "H -1.845 3.027 -0.929", "H -1.447 0.927 3.438", "H -0.443 -0.032 2.695"], "intermediate 1": ["O -1.993 -0.486 2.127", "Ti -0.385 -0.199 1.260", "O -1.480 1.435 0.369", "O 0.580 -1.605 2.007", "N -0.718 -1.305 -0.470", "Ti 0.952 -1.191 -1.808", "O 0.292 0.372 -2.642", "O 0.649 -2.383 -2.900", "O 1.814 -2.436 -0.187", "Br 3.481 -0.633 -2.181", "O 1.076 0.627 0.443", "O 0.042 1.200 2.926", "O -0.227 2.723 -1.548", "H 1.458 -2.231 0.721", "H -2.435 1.370 0.228", "H 0.149 -2.285 2.549", "H -1.530 -0.937 -0.974", "H 2.780 -2.366 -0.127", "H -1.087 1.981 -0.376", "H -0.003 1.887 -2.048", "H -0.050 0.302 -3.546", "H 1.179 1.532 0.119", "H -0.754 3.262 -2.156", "H 0.591 1.974 2.717", "H -0.714 1.531 3.436", "H -2.717 0.133 2.300", "H -0.949 -2.275 -0.238"], "held point 1": ["O -2.726 0.720 2.413", "Ti -1.550 0.136 1.131", "O -0.479 -1.410 1.421", "O -2.676 -0.742 -0.076", "N -1.033 1.434 -0.151", "Ti 2.379 0.148 -0.702", "O 2.330 0.660 1.108", "O 1.113 -0.271 -2.351", "O 3.900 -0.320 -1.090", "Br 2.288 2.557 -1.629", "O -1.065 -1.700 -2.087", "O 0.033 1.077 2.333", "O 1.565 -1.690 -0.111", "H -2.801 1.637 2.721", "H -0.176 -1.600 2.323", "H -3.486 -0.327 -0.412", "H -0.288 2.118 -0.024", "H 3.119 0.603 1.668", "H 0.259 -0.802 -2.245", "H -1.695 -1.360 -1.402", "H 0.923 0.460 -2.960", "H -1.578 -1.752 -2.908", "H 0.740 -1.619 0.482", "H 0.941 0.967 1.916", "H -0.070 2.019 2.537", "H 1.379 -2.364 -0.784", "H -1.345 1.421 -1.121"], "the products' complex": ["O -0.741 -2.779 1.864", "Ti -0.577 -0.916 1.858", "O -0.820 1.117 1.062", "O -1.267 -1.294 -0.470", "N -2.738 -0.649 2.126", "Ti 1.214 1.076 -2.140", "O 0.848 2.206 -0.698", "O 1.893 -0.580 -1.593", "O 1.466 1.694 -3.846", "Br 3.848 1.970 -1.779", "O -0.531 0.528 -2.354", "O -0.131 -0.517 3.393", "O 1.342 -0.850 0.994", "H -0.581 -3.271 2.683", "H -0.163 1.517 0.422", "H -0.934 -2.145 -0.793", "H -3.236 -0.844 1.253", "H 1.590 2.690 -0.301", "H -1.029 -0.637 -1.169", "H -1.029 0.526 -3.186", "H 2.855 -0.707 -1.644", "H -0.977 1.791 1.741", "H 1.997 -0.280 1.425", "H 2.294 2.130 -4.101", "H -3.112 -1.286 2.834", "H 1.510 -0.788 0.008", "H -2.994 0.300 2.412"]}, "notes_on_the_results": {"doubts": ["The highest point of the climb is held point 1, and no saddle, so the barrier is only a rough one."]}, "run_times": ["search by a learned potential (OrbMol-v2) plus a model of solvation (27 atoms): 699 s on 32 vCPUs (AMD EPYC).", "convergence of saddles, with the descents to their ends, by B3LYP-D4 in C-PCM water, in PySCF, 6 runs (27 atoms): 456 to 1,430 s each on 16 vCPUs (AMD EPYC, Intel Xeon).", "relaxation of the lowest candidates by B3LYP-D4 in C-PCM water, in PySCF, 8 runs (27 atoms): 486 to 1,063 s each on 16 vCPUs (AMD EPYC, Intel Xeon).", "search by a learned potential (OrbMol-v2) plus a model of solvation, 11 runs (10 to 27 atoms): 38 to 1,113 s each on 16 vCPUs (AMD EPYC, Intel Xeon).", "vibrations by B3LYP-D4 in C-PCM water, in PySCF, 6 runs (27 atoms): 644 to 1,720 s each on 32 vCPUs (AMD EPYC, Intel Xeon).", "def2-TZVPD single points in PySCF, in four functionals in SMD water, and in ωB97M-V also in C-PCM and a vacuum, 12 runs (27 atoms): 980 to 1,549 s each on 8 vCPUs (AMD EPYC, Intel Xeon).", "relaxation of the lowest candidates by B3LYP-D4 in C-PCM water, in PySCF, 2 runs (16 atoms): 279 to 288 s each on 8 vCPUs (AMD EPYC).", "vibrations by B3LYP-D4 in C-PCM water, in PySCF, 2 runs (16 atoms): 328 to 346 s each on 16 vCPUs (AMD EPYC).", "def2-TZVPD single points in PySCF, in four functionals in SMD water, and in ωB97M-V also in C-PCM and a vacuum, 6 runs (2 to 16 atoms): 16 to 604 s each on 4 vCPUs (AMD EPYC, Intel Xeon).", "relaxation of the lowest candidates by B3LYP-D4 in C-PCM water, in PySCF, 4 runs (2 to 11 atoms): 16 to 141 s each on 4 vCPUs (AMD EPYC).", "vibrations by B3LYP-D4 in C-PCM water, in PySCF, 4 runs (2 to 11 atoms): 7 to 268 s each on 4 vCPUs (AMD EPYC, Intel Xeon).", "search by a learned potential (OrbMol-v2) plus a model of solvation, 3 runs (2 to 10 atoms): 18 to 238 s each on 4 vCPUs (AMD EPYC)."]}